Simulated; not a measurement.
{"formula": "Pb2ZrTiO6", "space_group": "R3m", "property": "point defect", "of": {"defect": "P on O's site", "site": ["O", "9b", 0.1768, 0.8232, 0.7987]}, "method": {"name": "DD-RSH-CAM supercell at one k-point, with the atoms relaxed from where r²SCAN left them after a search in PBEsol, and corrected for its size, with r²SCAN's changes of energy in a larger supercell of 130 atoms", "program": "VASP 6.6.1, with our DFT code for the band gap and the permittivities, and pydefect 0.10.1 for the correction", "known_error": "This sort of defect wasn't checked systematically, but donors' levels deeper than 0.1 eV were 0.4 eV from measured ones on average, and anion vacancies' 0.2 eV; those tests had no larger supercell and no relaxation in the hybrid. This method failed a later check on impurities of many sorts, though it would have passed without the cases in Ge. It missed 6 of 24 measured levels, and we allowed at most a fifth. With each missed one put at a band edge, it was off by 19% of the gap on average, and a guess of mid-gap by 28%. That leaves out 82 more, which it hadn't settled or hadn't been run for. Of the 17 in hosts other than Ge it missed 3, and was off by 14%, against that guess's 25%."}, "notes": ["An element's sites are numbered in the order in which the structure lists them.", "The remaining notes are on the crystal's structure and ground state.", "In a wide-gap oxide of Ti, V, Nb, Ta, Mo or W, the gap in r²SCAN is typically 0 to 15% below the measured edge of absorption, by our tests."], "caution": "Some of these results are doubtful; see the notes after them.", "structure": {"cell": {"a": 5.735, "c": 14.245}, "sites": [["Pb", "3a", 0, 0, 0], ["Pb", "3a", 0, 0, 0.4975], ["Zr", "3a", 0, 0, 0.7296], ["Ti", "3a", 0, 0, 0.2297], ["O", "9b", 0.1667, 0.8333, 0.2936], ["O", "9b", 0.1768, 0.8232, 0.7987]], "relaxed_in": "r²SCAN", "starting_structure": "a calculated one from the Materials Project"}, "values": {"stable_charges": null, "transition_levels": null}, "ground_state": {"method": "r²SCAN", "program": "our DFT code", "energy_above_hull_meV_per_atom": 31, "magnetic_order": "none"}, "notes_on_the_results": {"notes": ["Charges from +3 to −1 were calculated, in a supercell of 60 atoms whose images lie 10.0 Å apart. There, at one mean-value k-point, away from Γ, VASP relaxed 49 defect structures with PBEsol, and then, with r²SCAN, the best at each charge that the defect held. A relaxation stops, often at its first step in the second functional, once it is predicted to gain under 4 meV more in the first or 8 meV in the second, and that gain is counted. One that runs out of steps may have up to 50 meV left. The size correction (after Kumagai and Oba) uses a static permittivity of 30 to 171 by axis. Each of two sites of O had its own search through the charges. The numbers here are for the site O2, on which the defect costs least in r²SCAN, to within 0.05 eV, at a charge of +3.", "VASP then relaxed the perfect cell and five of the defect's structures in DD-RSH-CAM, on the same lattice. The perfect cell's atoms moved by up to 0.05 Å, which gained 0.11 eV, and the defect's structures were given the same moves beforehand. The valence-band top is the perfect cell's highest level, moved by r²SCAN's step from its k-point to the true top. The gap of 4.36 eV is DD-RSH-CAM's by our DFT code on r²SCAN's structure, less the 0.01 eV by which relaxing narrowed it at the cell's k-point. These values leave out spin–orbit coupling, which narrows the ground state's gap by 0.04 eV. DD-RSH-CAM's share of exact exchange falls from 100% at short range to 16% at long range, which is the inverse of the crystal's electronic permittivity, and is half way between at 0.3 Å. Where a band edge is made of d levels whose shell isn't full, DD-RSH-CAM's gap can be far too wide: by 1 to 3 eV in the monoxides from MnO to NiO (Liu et al., 2020, J. Phys.: Condens. Matter 32, 015502). In our tests it is 0.7 eV too wide in TiO₂, whose shell is empty, and in LiCoO₂, whose cobalt has no moment, it is 6.5 eV where HSE06 gives 4.2.", "With r²SCAN, VASP also relaxed the states that are stable or nearly so in a larger supercell, of 130 atoms whose images lie 12.8 Å apart, and corrected them likewise. That changed their energies by −0.13 eV at +3, +0.14 eV at +2, +0.21 eV at +1, +0.11 eV at 0 and −0.05 eV at −1. DD-RSH-CAM wasn't run in that cell, and its energies at those charges are given the same changes.", "Its levels in DD-RSH-CAM aren't settled, since not every run finished soundly.", "Counting from the valence-band top, the study from r²SCAN's energies, in HSE06's gap of 3.9 eV, has (+3/−1) at 2.30 eV. That puts (+3/−1) 1.58 eV below HSE06's conduction-band bottom.", "These further numbers aren't settled. A state at a charge of 0 isn't counted, since in the hybrid even the atoms far from the defect moved a long way. If it is counted, then by DD-RSH-CAM's own states, at +3, +2, +1, 0 and −1, (+3/−1) lies 1.66 eV below the conduction-band bottom, and the uncounted state at a charge of 0 misses being stable by 0.83 eV.", "The functionals r²SCAN and HSE06 agree that this defect can turn positive (a donor level) or negative (an acceptor level), and that it is stable at a charge of +3 and −1. A level counts here however deep it is, and needn't dope the crystal. Further charges may be stable in each. The defect has no settled list of charges in DD-RSH-CAM. The one level that can be compared is (+3/−1): r²SCAN and HSE06 put it 59% and 62% of the way up their gaps, and differ by 3% of the gap. Levels that aren't settled in DD-RSH-CAM are left out of this comparison, and the functionals may differ more on those. These results aren't independent: each hybrid starts from r²SCAN's structures and spins and tries no other charge, and r²SCAN takes HSE06's band edges.", "The remaining notes are on the crystal's structure and ground state.", "Another structure of this formula, one from the Materials Project in space group P4mm, lies 10 meV per atom below the crystal."]}, "run_times": {"this_property": ["Our DFT code, r²SCAN DFPT permittivity and Born charges with their ground state (10 atoms, 4×4×4 k-mesh, further k-points of its own for the field's response): 16 s on 4 vCPUs (AMD EPYC).", "Our DFT code, RPA@r²SCAN dielectric matrix at one q-point with its ground state (10 atoms, 4 k-points, 1,214 empty bands, 150 eV screening cutoff): 10 s on 16 vCPUs (AMD EPYC).", "Our DFT code, DD-RSH-CAM single point (10 atoms, 50 k-points): 21 s on 16 vCPUs (AMD EPYC).", "Our DFT code, DD-RSH-CAM's screened stand-in single point with band energies (10 atoms, 50 k-points, bands at 3 k-points): 44 s on 16 vCPUs (AMD EPYC).", "Our DFT code, r²SCAN single point (10 atoms, 4×4×4 k-mesh): 6 s on 4 vCPUs (AMD EPYC).", "Our DFT code, HSE06 single point with band energies (10 atoms, 50 k-points, bands at 3 k-points): 34 s on 16 vCPUs (AMD EPYC).", "Our DFT code, r²SCAN single point with band energies (10 atoms, 5×5×5 k-mesh, bands at 4 k-points): 7 s on 4 vCPUs (AMD EPYC).", "Our DFT code, r²SCAN DFPT Γ-point phonons, permittivity and Born charges with their ground state (10 atoms, 4×4×4 k-mesh, further k-points of its own for the field's response): 17 s on 16 vCPUs (AMD EPYC).", "Our DFT code, r²SCAN DFPT Γ-point phonons with their ground state (10 atoms, 320 k-points): 36 s on 16 vCPUs (AMD EPYC).", "pydefect, finite-size charge corrections, 60 runs: 2 to 4 s each on 4 vCPUs, summing to 2.4 min.", "Its runs, timed or not, include those on the perfect crystal, and the semilocal search for the defect's structures."]}}